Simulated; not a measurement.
{"material": "Hf0.5Zr0.5O2 with Tm on 12.5% of the cation sites and compensating vacancies on 3.12% of the O sites, stress-free", "series": ["Hf0.5Zr0.5O2 with 4 X on cation sites and 2 anion vacancies, in a cell of 32 formula units, stress-free: the element X changes", "Hf0.5Zr0.5O2 with 2n Tm on cation sites and n anion vacancies, in a cell of 32 formula units, stress-free: the number n changes", "Fluorite oxides with 4 Tm on cation sites and 2 anion vacancies, in a cell of 32 formula units, stress-free: the host changes"], "method": "Plane-wave PAW DFT in our DFT code, with static nuclei, in a neutral periodic cell of 32 formula units, Hf14Zr14Tm4O62. Structures were searched with the learned potential PET-MAD, which also proposed the steps, and relaxed on r²SCAN+rVV10's forces at the k-point (¼, ¼, ¼). Values in r²SCAN, PBEsol and LDA are each relaxed again in that functional, on its own lattice, and HSE06's are single points on the r²SCAN+rVV10 structures. Energies, gaps and charges are taken on four k-points that include Γ, after a search for lower electronic states, which also tries spin in the main method, and in the others if the gap is narrow. A gap is between the last filled and the first empty level there, a defect's included. The smooth cutoff is centred at 570 eV, or 510 eV in HSE06. The cell's edges are free and its angles held, but for the monoclinic phase's own. The polar phase's long axis is a, its polar and spacer layers alternate along b, and its polar axis is c. Space groups are those of the pure oxides. Each phase was tested for a plateau by relaxing its atoms further, towards 0.001 eV/Å, and then its cell if they moved, and any fall of over 0.5 meV per formula unit was kept. The cations are in one fixed quasi-random arrangement. The 4f shell of Tm is held in the core. Coordinations are Hoppe's effective ones, with their weighted bond lengths. PET-MAD tried each compensating vacancy or guest anion on each site in turn, separately in each stress-free phase. With several such vacancies that reaches only a few of their arrangements, so a phase's lowest one may lie several to tens of meV per formula unit under the one that is given. The search for the tetragonal phase leans against forms in which Hf and Zr lose their eighth bond, and of two searches for a sevenfold phase, one that keeps it whole is preferred to one that half collapses. Two cells' levels are lined up by the mean electrostatic potential at their O atoms. There is no vibrational, surface or interface energy.", "known_errors": ["The checks against measurements give mean differences, for r²SCAN+rVV10 unless another method is named. Our marks were set beforehand. A value's is in brackets, and changes between compositions or stresses have to be within 50% of their size, with 80% going the right way.", "The polar phase's lattice constants, against measured ones of HfO2 with Ce, Y or Zr and of ZrO2: 0.6% off on 16 values (mark 1%). This met our marks.", "The HSE06 gap, against a film of Hf0.5Zr0.5O2: 6% too high on 1 value (mark 10%). This met our marks.", "The tetragonal phase's energy over the monoclinic's at 0 K, against the heats of that change in hot HfO2 and ZrO2: 28% too high on 2 values (mark 30%); the change is 98% off. This missed our marks.", "Whether the dopants with which one lab found a high remanent polarisation (Y, La, Sr, Ba, Nd, Sm and Er) favour polar over monoclinic HfO2, at 6.25%, more than those with a low one (Al, Ga, In, Mg, Co and Ni): 42 of 42 pairs go the right way. This met our marks. The order within either group wasn't tested.", "Which way HfO2's phases move with more Y, Sr, Ba, Mg or Ce, against experiment: 5 of 6 go the right way. This met our marks. The wrong one is Mg's.", "Other dopants weren't checked, nor the effects of vacancies or strain.", "VASP's r²SCAN+rVV10 differs by 6% on 23 energies (of 36 meV per formula unit on average).", "In undoped crystals, on 33 energies (of 47 meV per formula unit on average), the differences from the RPA are 6% for r²SCAN+rVV10, 33% for r²SCAN, 13% for PBEsol, 35% for LDA and 50% for HSE06.", "A doped cell's stress-free phases are searched twice, the second time harder. So a lower form may remain.", "Another quasi-random arrangement of the dopants changed 84 energies between phases by 24% on average, and 28 meV per formula unit at most."], "energy_over_the_polar_phase_meV_per_formula_unit": {"monoclinic (P2₁/c)": {"r²SCAN+rVV10": -15.6, "r²SCAN": -31.3, "PBEsol": -30.9, "LDA": -17.0, "HSE06": -41.4, "methods_agree_on_the_sign": "yes"}, "antipolar orthorhombic (Pbca)": {"r²SCAN+rVV10": -2.5, "r²SCAN": -0.9, "PBEsol": -0.9, "LDA": -0.2, "HSE06": 0.6, "methods_agree_on_the_sign": "too close to tell"}, "tetragonal (P4₂/nmc)": {"r²SCAN+rVV10": -15.1, "r²SCAN": -7.1, "PBEsol": -14.6, "LDA": -31.1, "HSE06": -11.3, "methods_agree_on_the_sign": "yes"}}, "lowest_of_these": {"r²SCAN+rVV10": "monoclinic or tetragonal (within 2 meV)", "r²SCAN": "monoclinic", "PBEsol": "monoclinic", "LDA": "tetragonal", "HSE06": "monoclinic"}, "r²SCAN+rVV10_over_the_polar_phase_in_two_other_quasi_random_arrangements_searched_once_meV_per_formula_unit": [{"monoclinic": -15.4, "antipolar": -7.1, "tetragonal": -21.8}, {"monoclinic": -23.9, "antipolar": -4.0, "tetragonal": -26.4}], "changes": {"from": "Hf0.5Zr0.5O2, stress-free", "the monoclinic (P2₁/c) phase's energy over the polar phase's, in meV per formula unit": {"r²SCAN+rVV10": 23.3, "r²SCAN": 24.4, "PBEsol": 25.5, "LDA": 27.2, "HSE06": 24.2, "methods_agree_on_the_sign": "yes"}, "the antipolar orthorhombic (Pbca) phase's energy over the polar phase's, in meV per formula unit": {"r²SCAN+rVV10": 14.3, "r²SCAN": 12.1, "PBEsol": 13.1, "LDA": 15.7, "HSE06": 11.1, "methods_agree_on_the_sign": "yes"}, "the tetragonal (P4₂/nmc) phase's energy over the polar phase's, in meV per formula unit": {"r²SCAN+rVV10": -69.0, "r²SCAN": -63.5, "PBEsol": -65.1, "LDA": -70.3, "HSE06": -65.5, "methods_agree_on_the_sign": "yes"}, "the polar phase's gap, in eV": {"r²SCAN+rVV10": -0.39, "r²SCAN": -0.35, "PBEsol": -0.28, "LDA": -0.31, "HSE06": -0.39, "methods_agree_on_the_sign": "yes"}, "the polar phase's last filled and first empty levels, in eV": {"HSE06": [0.02, -0.38]}}, "phases": {"polar orthorhombic (Pca2₁)": {"search": "PET-MAD relaxed 171 starts, of which 170 kept this phase, and r²SCAN+rVV10 refined 18.", "r²SCAN+rVV10": {"a_b_c_A": [5.249, 5.073, 5.119], "volume_per_cation_site_A3": 34.07, "by_element": {"Tm": {"coordination": 6.7, "bond_A": 2.269, "bader_charge_e": 2.21}, "Hf": {"coordination": 6.5, "bond_A": 2.121, "bader_charge_e": 2.72}, "Zr": {"coordination": 6.6, "bond_A": 2.142, "bader_charge_e": 2.68}, "O": {"coordination": 3.4, "bond_A": 2.143, "bader_charge_e": -1.36}}, "mean_anion_shifts_from_fluorite_A": {"tetragonal_along_a": 0.306, "polar_along_c": 0.235, "antipolar_along_c": 0.228}, "rms_shift_from_the_pure_phase_A": 0.19}, "r²SCAN": {"a_b_c_A": [5.266, 5.084, 5.132]}, "PBEsol": {"a_b_c_A": [5.24, 5.067, 5.111]}, "LDA": {"a_b_c_A": [5.189, 5.03, 5.07]}, "gap_eV": {"r²SCAN+rVV10": 4.19, "r²SCAN": 4.23, "PBEsol": 3.75, "LDA": 3.74, "HSE06": 5.33}, "lowest_sites_found": [{"what": "anion vacancy", "bonded_sites": ["Hf", "Tm", "Zr"], "nearest_dopant_A": 2.0, "nearest_vacancy_A": 5.8}, {"what": "anion vacancy", "bonded_sites": ["Hf", "Hf", "Zr"], "nearest_dopant_A": 3.5, "nearest_vacancy_A": 5.8}]}, "monoclinic (P2₁/c)": {"search": "PET-MAD relaxed 171 starts, of which 171 kept this phase, and r²SCAN+rVV10 refined 18.", "r²SCAN+rVV10": {"a_b_c_A": [5.306, 5.154, 5.212], "angles_deg": [90.0, 90.0, 99.0], "volume_per_cation_site_A3": 35.2, "by_element": {"Tm": {"coordination": 6.6, "bond_A": 2.256, "bader_charge_e": 2.21}, "Hf": {"coordination": 6.5, "bond_A": 2.118, "bader_charge_e": 2.71}, "Zr": {"coordination": 6.6, "bond_A": 2.136, "bader_charge_e": 2.68}, "O": {"coordination": 3.4, "bond_A": 2.139, "bader_charge_e": -1.36}}}, "r²SCAN": {"a_b_c_A": [5.332, 5.174, 5.217], "angles_deg": [90.0, 90.0, 99.2]}, "PBEsol": {"a_b_c_A": [5.308, 5.155, 5.204], "angles_deg": [90.0, 90.0, 99.4]}, "LDA": {"a_b_c_A": [5.258, 5.112, 5.164], "angles_deg": [90.0, 90.0, 99.3]}, "gap_eV": {"r²SCAN+rVV10": 4.02, "r²SCAN": 4.06, "PBEsol": 3.56, "LDA": 3.52, "HSE06": 5.13}, "last_filled_and_first_empty_levels'_shifts_from_the_polar_phase_eV": {"HSE06": [-0.03, -0.23]}, "lowest_sites_found": [{"what": "anion vacancy", "bonded_sites": ["Hf", "Tm", "Zr"], "nearest_dopant_A": 2.1, "nearest_vacancy_A": 5.5}, {"what": "anion vacancy", "bonded_sites": ["Hf", "Hf", "Zr"], "nearest_dopant_A": 3.6, "nearest_vacancy_A": 5.5}]}, "antipolar orthorhombic (Pbca)": {"search": "PET-MAD relaxed 171 starts, of which 171 kept this phase, and r²SCAN+rVV10 refined 18.", "r²SCAN+rVV10": {"a_b_c_A": [5.252, 5.055, 5.119], "volume_per_cation_site_A3": 33.97, "by_element": {"Tm": {"coordination": 6.7, "bond_A": 2.265, "bader_charge_e": 2.21}, "Hf": {"coordination": 6.6, "bond_A": 2.124, "bader_charge_e": 2.72}, "Zr": {"coordination": 6.6, "bond_A": 2.142, "bader_charge_e": 2.68}, "O": {"coordination": 3.4, "bond_A": 2.143, "bader_charge_e": -1.36}}}, "r²SCAN": {"a_b_c_A": [5.263, 5.069, 5.133]}, "PBEsol": {"a_b_c_A": [5.244, 5.049, 5.112]}, "LDA": {"a_b_c_A": [5.198, 5.011, 5.069]}, "gap_eV": {"r²SCAN+rVV10": 4.21, "r²SCAN": 4.26, "PBEsol": 3.75, "LDA": 3.73, "HSE06": 5.33}, "last_filled_and_first_empty_levels'_shifts_from_the_polar_phase_eV": {"HSE06": [-0.08, -0.08]}, "lowest_sites_found": [{"what": "anion vacancy", "bonded_sites": ["Hf", "Tm", "Zr"], "nearest_dopant_A": 2.0, "nearest_vacancy_A": 5.2}, {"what": "anion vacancy", "bonded_sites": ["Hf", "Hf", "Zr"], "nearest_dopant_A": 3.5, "nearest_vacancy_A": 5.2}]}, "tetragonal (P4₂/nmc)": {"search": "PET-MAD relaxed 171 starts, of which 171 kept this phase, and r²SCAN+rVV10 refined 18.", "r²SCAN+rVV10": {"a_b_c_A": [5.102, 5.137, 5.104], "volume_per_cation_site_A3": 33.44, "by_element": {"Tm": {"coordination": 7.7, "bond_A": 2.305, "bader_charge_e": 2.23}, "Hf": {"coordination": 6.9, "bond_A": 2.145, "bader_charge_e": 2.74}, "Zr": {"coordination": 6.8, "bond_A": 2.155, "bader_charge_e": 2.69}, "O": {"coordination": 3.5, "bond_A": 2.166, "bader_charge_e": -1.37}}, "rms_shift_from_the_pure_phase_A": 0.24, "share_of_Hf_and_Zr_with_eight_bonds_of_those_that_vacancies_allow": 0.76}, "r²SCAN": {"a_b_c_A": [5.113, 5.157, 5.118]}, "PBEsol": {"a_b_c_A": [5.095, 5.124, 5.098]}, "LDA": {"a_b_c_A": [5.053, 5.072, 5.053]}, "gap_eV": {"r²SCAN+rVV10": 4.45, "r²SCAN": 4.47, "PBEsol": 3.91, "LDA": 3.86, "HSE06": 5.59}, "last_filled_and_first_empty_levels'_shifts_from_the_polar_phase_eV": {"HSE06": [0.02, 0.28]}, "lowest_sites_found": [{"what": "anion vacancy", "bonded_sites": ["Hf", "Zr", "Zr", "Zr"], "nearest_dopant_A": 4.0, "nearest_vacancy_A": 5.7}, {"what": "anion vacancy", "bonded_sites": ["Hf", "Hf", "Zr", "Zr"], "nearest_dopant_A": 4.0, "nearest_vacancy_A": 5.7}]}, "non-polar orthorhombic (Pbcn)": {"search": "PET-MAD relaxed 395 starts, of which 113 kept this phase, and r²SCAN+rVV10 refined 18.", "not_found": "In r²SCAN+rVV10 it relaxed to a structure nearer to the tetragonal phase. It ended 0.31 Å rms from the pure tetragonal phase, with 1 atom over 0.7 Å from its sites, and 18% of the way to the polar phase. That end lies at +9.9 meV per formula unit from the polar phase."}}, "r²SCAN+rVV10_structure_of_the_polar_phase": {"cell_A": [[10.498, 0.0, 0.0], [0.0, 10.145, 0.0], [0.0, 0.0, 10.237]], "fractional_positions": {"Tm": "0.0149 0.0049 0.9984; 0.2373 0.5196 0.2714; 0.5019 0.5124 0.4999; 0.4859 0.7431 0.7504", "Hf": "0.0170 0.0103 0.4931; 0.9817 0.2415 0.7501; 0.0079 0.5052 0.5055; 0.9836 0.7419 0.2482; 0.2653 0.2445 0.4979; 0.2402 0.7470 0.5156; 0.5044 0.2364 0.2581; 0.4891 0.2482 0.7572; 0.5173 0.5071 0.9930; 0.4912 0.7359 0.2328; 0.7393 0.0084 0.7533; 0.7672 0.2416 0.0006; 0.7694 0.2434 0.4976; 0.7685 0.7362 0.9943", "Zr": "0.9855 0.2434 0.2449; 0.0192 0.5064 0.0030; 0.9806 0.7399 0.7507; 0.2359 0.0104 0.2480; 0.2374 0.0086 0.7388; 0.2590 0.2315 0.9827; 0.2331 0.5078 0.7496; 0.2639 0.7401 0.0000; 0.5179 0.0068 0.0013; 0.5205 0.0184 0.5204; 0.7396 0.0032 0.2503; 0.7310 0.5069 0.2492; 0.7330 0.5090 0.7467; 0.7612 0.7398 0.4968", "O": "0.1411 0.1462 0.1217; 0.1193 0.1502 0.3723; 0.1351 0.1419 0.6176; 0.1226 0.1449 0.8619; 0.0848 0.4008 0.1765; 0.1742 0.4136 0.4522; 0.0626 0.4082 0.6859; 0.1856 0.4058 0.9311; 0.1307 0.6518 0.1285; 0.1035 0.6463 0.3846; 0.1225 0.6397 0.6314; 0.1151 0.6387 0.8779; 0.0721 0.9072 0.1846; 0.1834 0.9124 0.4189; 0.0819 0.8948 0.6561; 0.1868 0.8962 0.9023; 0.3866 0.1415 0.1283; 0.3758 0.0981 0.3810; 0.3885 0.1279 0.6275; 0.3682 0.0991 0.8730; 0.3936 0.3600 0.3710; 0.3224 0.3489 0.6682; 0.4268 0.3408 0.9278; 0.3884 0.6001 0.1274; 0.3658 0.6732 0.3808; 0.3607 0.6150 0.6268; 0.3646 0.6026 0.8806; 0.3266 0.8515 0.1738; 0.3448 0.8758 0.6267; 0.4332 0.8412 0.9393; 0.6418 0.1400 0.1294; 0.6220 0.1401 0.3824; 0.6382 0.1495 0.6273; 0.6162 0.1442 0.8785; 0.5620 0.4013 0.1654; 0.6690 0.3929 0.4131; 0.5673 0.4096 0.6831; 0.6807 0.4032 0.9245; 0.6336 0.6401 0.1193; 0.6133 0.6443 0.3643; 0.6347 0.6433 0.6198; 0.6237 0.6395 0.8761; 0.5676 0.9114 0.1799; 0.6554 0.8968 0.4257; 0.5762 0.9227 0.6843; 0.6836 0.9085 0.9298; 0.8826 0.1099 0.1295; 0.8670 0.1056 0.3774; 0.8887 0.1036 0.6247; 0.8628 0.1133 0.8728; 0.8214 0.3465 0.1728; 0.9282 0.3432 0.4229; 0.8190 0.3421 0.6707; 0.9354 0.3379 0.9296; 0.8843 0.6064 0.1248; 0.8605 0.6040 0.3755; 0.8793 0.6075 0.6251; 0.8679 0.5986 0.8743; 0.8178 0.8395 0.1721; 0.9228 0.8485 0.4202; 0.8201 0.8447 0.6735; 0.9260 0.8333 0.9190"}}, "run_times": ["one phase's search with PET-MAD, and its r²SCAN+rVV10 relaxations in our DFT code, 20 runs (94 atoms): 1,299 to 11,622 s each on 4 vCPUs (AMD EPYC).", "tighter r²SCAN+rVV10 relaxations of the phases in our DFT code, 12 runs (94 atoms): 59 to 101 s each on 8 vCPUs (AMD EPYC 9755).", "r²SCAN+rVV10 single points in our DFT code, with a search for lower electronic states and Bader charges (94 atoms): 1,007 s on 16 vCPUs (Intel Xeon).", "the phases, bands and saddle relaxed again in r²SCAN, in our DFT code, with steps from PET-MAD (94 atoms): 2,249 s on 8 vCPUs (AMD EPYC 9755).", "tighter r²SCAN relaxations of the phases in our DFT code (94 atoms): 236 s on 8 vCPUs (AMD EPYC 9755).", "r²SCAN single points in our DFT code, with a search for lower electronic states (94 atoms): 624 s on 8 vCPUs (AMD EPYC 9755).", "the phases, bands and saddle relaxed again in PBEsol, in our DFT code, with steps from PET-MAD (94 atoms): 933 s on 8 vCPUs (AMD EPYC 9755).", "tighter PBEsol relaxations of the phases in our DFT code (94 atoms): 312 s on 8 vCPUs (AMD EPYC 9755).", "PBEsol single points in our DFT code, with a search for lower electronic states (94 atoms): 455 s on 8 vCPUs (AMD EPYC 9755).", "the phases, bands and saddle relaxed again in LDA, in our DFT code, with steps from PET-MAD (94 atoms): 1,235 s on 8 vCPUs (AMD EPYC 9755).", "tighter LDA relaxations of the phases in our DFT code (94 atoms): 168 s on 8 vCPUs (AMD EPYC 9755).", "LDA single points in our DFT code, with a search for lower electronic states (94 atoms): 394 s on 8 vCPUs (Intel Xeon 6975P-C).", "HSE06 single points in our DFT code, with a search for lower electronic states, 2 runs (94 atoms): 14 to 69 s each on one H100.", "r²SCAN+rVV10 single points in our DFT code, with a search for lower electronic states, 2 runs (94 atoms): 251 to 329 s each on 8 vCPUs (AMD EPYC 9755)."]}